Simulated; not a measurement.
{"formula": "Gd2Ge2O7", "space_group": "P4_12_12", "property": "band gap and magnetic moments under pressure", "method": {"name": "r²SCAN, from cells of slightly less and more volume with the shape and atoms relaxed, at 0 K", "program": "dft", "known_error": "In our tests of r²SCAN on nine mostly stiff crystals without moments, the gap's dE/d ln V was on average 1.0 eV from the measured one and its dE/dP 7 meV per GPa, though a soft crystal's error per GPa can be many times that, and those tests say nothing of a magnet's slopes."}, "notes": ["The remaining notes are on the crystal's structure and ground state.", "The gap in r²SCAN is typically 20 to 30% too narrow, by our tests.", "r²SCAN can choose the wrong magnetic order, or give one to a crystal that really has none."], "caution": "The crystal's structure or ground state is in some doubt; see the notes after the results.", "values": {"gap_slope_with_pressure_meV_per_GPa": 30.0, "gap_slope_with_log_volume_eV": -4.28, "least_direct_gap_slope_with_log_volume_eV": -4.28, "log_moment_slope_with_log_volume": 0.02, "hydrostatic_bulk_modulus_GPa": 143}, "structure": {"cell": {"a": 6.889, "c": 12.548}, "sites": [["Gd", "8b", 0.1227, 0.3501, 0.1152], ["Ge", "8b", 0.0985, 0.1549, 0.629], ["O", "4a", 0.8038, 0.8038, 0], ["O", "8b", 0.0276, 0.0756, 0.8752], ["O", "8b", 0.0607, 0.6615, 0.1777], ["O", "8b", 0.143, 0.3105, 0.2959]], "relaxed_in": "r²SCAN", "starting_structure": "a calculated one from the Open Quantum Materials Database"}, "ground_state": {"method": "r²SCAN", "program": "dft", "energy_above_hull_meV_per_atom": 0, "band_gap_eV": 4.5, "magnetic_order": "antiferromagnetic", "kind_of_order_is_decided_in_this_method": false}, "notes_on_the_results": {"notes": ["With 2% less and more volume (steps of 0.02 in ln V), and the shape and atoms relaxed, in the same magnetic order, the pressure changes by +2.97 and −2.73 GPa, which is a bulk modulus of 143 GPa. Each 1% of volume changes a by 0.34% and c by 0.33%.", "The r²SCAN gap changes by +84 meV when squeezed and by −87 meV when stretched, so dE/d ln V is −4.28 eV and dE/dP is 30.0 meV per GPa.", "The gap stays direct, so the least direct gap has nearly the same slope.", "The integral of the spin density's size, which is 1.28 μB per atom, changes by −0.03% when squeezed and by +0.03% when stretched, so d ln m/d ln V is 0.02.", "The remaining notes are on the crystal's structure and ground state.", "The magnetic order is undecided, since the lowest states are too close to rank with confidence."]}, "run_times": {"this_property": ["r²SCAN relaxation in a fixed cell, 5 runs (44 atoms, 64 k-points, spin-polarised): from 90 s (2 steps) to 3.8 min (5 steps) on 16 vCPUs (AMD EPYC), summing to 13 min.", "r²SCAN single point with band energies, 3 runs (44 atoms, 64 k-points, bands at 26 k-points, spin-polarised): 78 to 86 s each on 16 vCPUs (AMD EPYC), summing to 4.0 min.", "Together these used 4.5 vCPU-hours."]}}